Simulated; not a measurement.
{"formula": "La2Sc3", "space_group": "R-3m", "property": "optical response and colour of a metal", "method": {"name": "r²SCAN", "program": "dft", "known_error": "In our tests on 21 metals, its reflectance near 633 nm missed the measured one by 4 percentage points in the median, but by 19 to 28 in copper, TiN and AuAl₂, and in an earlier test by 38 in VN."}, "notes": ["The spectrum is that of independent particles, without local fields or spin–orbit coupling. The free electrons' damping isn't calculated, but taken as 0.1 eV. The transitions between bands are smeared by 0.1 eV, and their lifetimes, which would smooth peaks and dips, are left out.", "A reflectance is a flat surface's at normal incidence, and the colour is that of its mirror reflection in daylight. They and ε are means over polarisations. The film is free-standing and has that mean ε, and the sunlight is AM1.5G. The sphere is far smaller than the wavelength, and a value for a range is a mean over photon energy.", "These are the figures of the magnetic order that is given, and can change much with that order. The plasma energy and colour can be far off if the moments are false. r²SCAN misplaces the f levels of La, so the transitions from or to them are unreliable.", "The lowest plasmon is taken as the first energy at which ε₁ rises through zero with an ε₂ under 2, or under 5 if that zero is sharp. The strongest peak of energy loss can lie far higher. Over 8 eV ε₁ often grazes zero, so the plasmon can be many eV wide, and another zero could have counted. Its energy hasn't been tested against measurement."], "caution": "The crystal's structure or ground state is in some doubt; see the notes after the results.", "values": {"unscreened_plasma_energy_of_free_electrons_eV": 2.72, "least_unscreened_plasma_energy_over_polarisations_eV": 1.83, "polarisation_of_plasmon_and_onset": "across c", "lowest_plasmon_eV": 11.4, "interband_onset_eV": null, "reflectance_percent": {"450 nm": 66, "550 nm": 65, "633 nm": 65, "650 nm": 66}, "permittivity_at_633_nm": {"ε1": -9.6, "ε2": 22}, "interband_ε2": {"0.5 eV": 86, "0.75 eV": 68, "1 eV": 52, "1.25 eV": 42, "1.5 eV": 36, "2 eV": 21, "3 eV": 9.5, "5 eV": 4.0}, "plasmonic_quality_−ε1/ε2_at_633_nm": 0.44, "colour_CIELAB": {"L*": 84, "a*": -1, "b*": -1, "C*": 2}, "sunlight_absorbed_by_an_opaque_piece_percent": 33, "daylight_through_a_10_nm_film_percent": 19, "width_of_hyperbolic_range_eV": 0.0, "absorption_of_a_small_sphere_in_water_um2_per_um3": {"400 to 700 nm": 15, "700 to 1350 nm": 3.7}, "mean_interband_ε2_from_800_to_2500_nm": 54}, "structure": {"cell": {"a": 3.487, "c": 41.404}, "sites": [["La", "6c", 0, 0, 0.4009], ["Sc", "3a", 0, 0, 0], ["Sc", "6c", 0, 0, 0.1973]], "relaxed_in": "r²SCAN", "starting_structure": "a calculated one from the Alexandria database"}, "ground_state": {"method": "r²SCAN", "program": "dft", "energy_above_hull_meV_per_atom": 102, "magnetic_order": "antiferromagnetic"}, "notes_on_the_results": {"notes": ["The free electrons' plasma energy is 2.72 eV (3.1 across c and 1.8 along c). The plasmon is given for light polarised across c, where the crystal conducts best. That polarisation's ε₁ first rises through zero at 0.51 eV, but with an ε₂ of 86 that is too damped to count as a plasmon. The lowest zero that is sharp, or has little loss, is the plasmon at 11.40 eV.", "For light polarised across c, the ε₂ of the transitions between bands is already over 1 at 0.3 eV, the lowest energy that is looked at, so no onset is given. A clear window, in which it stays under 1 just above the plasmon, is looked for only where the plasmon lies under 5 eV.", "The absorption of a small sphere of it in water has no strong, clear peak between 0.5 and 5 eV, but rises to 134 μm² per μm³ by 5 eV. The sphere's plasmon needs ε₁ near −3.5 and a small ε₂.", "From 0.3 eV, the lowest energy that is looked at, to 0.40 eV, ε₁ is negative for one polarisation and positive for another. But to count as hyperbolic it has to be larger in size than ε₂ in both, and no such range is 0.05 eV wide. Within that stretch it comes nearest at 0.30 eV, where ε is −10 + 134i across c and 52 + 186i along c.", "The remaining notes are on the crystal's structure and ground state.", "DFT often gives a metal weak moments that the real one lacks, so this one's may not be real."]}, "run_times": {"this_property": ["r²SCAN single point with independent-particle optics (5 atoms, 675 k-points, 108 bands, k·p interpolation between the k-points, spin-polarised): 8.3 min on 4 vCPUs (Intel Xeon)."]}}